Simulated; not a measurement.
{"formula": "K2AgPbF8", "space_group": "P-1", "property": "magnetic ground state among collinear orders", "method": {"name": "r²SCAN", "program": "dft", "known_error": "On insulators without a U in our tests, it told rightly whether a magnet has a net moment or is an antiferromagnet in 124 of 135, missed measured ordered moments by 0.4 μB on average, and gave an order to 9 of 22 that really have none. Its competing phases and elements may have used any of our builds. Put on one zero, their energies agreed within 0.13 meV per atom in nine of ten, but about one magnetic run in fifty ended in another state."}, "notes": ["The moments are spins alone, and a site's is that within a sphere whose radius is about 0.4 of its atom's shortest bond.", "A label such as F2 counts that element's sites, in the structure's order.", "The values with spin–orbit coupling rest on a further run, with no atom moved and the spins started along c. All the others leave it out."], "caution": "Some of these results are doubtful; see the notes after them.", "values": {"magnetic_order": "ferromagnetic", "kind_of_order_is_decided_in_this_method": false, "net_moment_μB_per_formula_unit": 1.0, "magnetisation_T": 0.055, "site_moments_μB": {"Ag": 0.53, "F2": 0.07, "F3": 0.12}, "with_spin_orbit": {"sizes_of_spin_moments_μB": {"Ag": 0.53}, "net_spin_moment_μB_per_formula_unit": 0.99}, "without_it_on_the_same_k_points": {"sizes_of_spin_moments_μB": {"Ag": 0.53}, "net_spin_moment_μB_per_formula_unit": 1.0}, "list_of_orders": [{"order": "spins opposed in none of the Ag–Ag pairs at 4.73 Å, all at 5.90 Å and all at 7.65 Å", "energy_meV_per_magnetic_atom": -0.3}, {"order": "spins opposed in none of the Ag–Ag pairs at 4.73 Å, all at 5.90 Å and none at 7.65 Å", "energy_meV_per_magnetic_atom": -0.3}, {"order": "spins opposed in all of the Ag–Ag pairs at 4.73 Å, none at 5.90 Å and none at 7.65 Å", "energy_meV_per_magnetic_atom": -0.2}, {"order": "spins opposed in all of the Ag–Ag pairs at 4.73 Å, none at 5.90 Å and all at 7.65 Å", "energy_meV_per_magnetic_atom": -0.1}, {"order": "parallel spins", "energy_meV_per_magnetic_atom": 0}]}, "structure": {"cell": {"a": 4.732, "b": 5.899, "c": 7.649, "alpha": 85.43, "beta": 88.66, "gamma": 85.14}, "sites": [["K", "2i", 0.4336, 0.4971, 0.7495], ["Ag", "1a", 0, 0, 0], ["Pb", "1b", 0, 0, 0.5], ["F", "2i", 0.1093, 0.2698, 0.3299], ["F", "2i", 0.1177, 0.1393, 0.7359], ["F", "2i", 0.324, 0.7581, -0.0007], ["F", "2i", 0.3745, 0.802, 0.4728]], "relaxed_in": "r²SCAN", "starting_structure": "a calculated one from the Alexandria database"}, "ground_state": {"method": "r²SCAN", "program": "dft", "energy_above_hull_meV_per_atom": 49}, "notes_on_the_results": {"notes": ["By their coarse meshes of k-points, the list's energies can be several meV off.", "The lowest orders that were compared lie within 1 meV per magnetic atom of each other, so in this method the crystal would order only below about 10 K, if at all, unless other pairs of spins couple more strongly.", "The magnetic order is undecided, since the lowest states are too close to rank with confidence. One of them has opposed spins and no net moment, and the values are for another.", "No state is clearly lower than this one, of those found from nine collinear starts. The list's distances and energies, per Ag, are from rougher runs with fewer k-points, on the structure relaxed from parallel spins. With the full k-points, and relaxed only where that promised a gain, the best other state lies 0.3 meV per Ag lower. That is so slight that parallel spins are shown by convention. The gap depends on the order: in r²SCAN and on the same k-points, another state, with opposed spins and no net moment, has a gap that is 0.12 eV wider. The list leaves out further states, from 0.0 up.", "Without a U, the gap in r²SCAN of a compound with moments on an open d shell can be several times too narrow."]}}